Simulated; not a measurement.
{"formula": "BaGaSnH", "space_group": "P3m1", "property": "band gap", "method": {"name": "HSE06, without phonons or spin–orbit coupling, but for the values that name the coupling", "program": "dft"}, "notes": ["The change that spin–orbit coupling makes to the gap is from HSE06 made self-consistent with it.", "In our tests on 16 gaps under 4 eV, HSE06 with the coupling was 0.2 eV narrower than measured on average, and it can be 1 eV narrower in an ionic crystal."], "values": {"band_gap_eV": 0.82, "gap_type": "direct", "valence_top_at": "A", "conduction_bottom_at": "A", "least_direct_gap_eV": 0.82, "band_gap_with_spin_orbit_eV": 0.67, "least_direct_gap_with_spin_orbit_eV": 0.67}, "structure": {"cell": {"a": 4.561, "c": 5.387}, "sites": [["Ba", "1a", 0, 0, 0], ["Ga", "1b", "1/3", "2/3", 0.4172], ["Sn", "1c", "2/3", "1/3", 0.5419], ["H", "1b", "1/3", "2/3", 0.0985]], "relaxed_in": "r²SCAN", "starting_structure": "a calculated one from the Materials Project"}, "ground_state": {"method": "r²SCAN", "program": "dft", "energy_above_hull_meV_per_atom": 0, "band_gap_eV": 0.55, "band_gap_with_spin_orbit_eV": 0.42, "magnetic_order": "none"}, "notes_on_the_results": {"on_the_method": {"known_error": "In our tests on 27 semiconductors to which it gave under 1 eV, HSE06 missed the measured gap by 0.2 eV on average."}}, "run_times": {"this_property": ["HSE06 single point (4 atoms, 144 k-points): 11 s on 16 vCPUs (AMD EPYC).", "HSE06 single point with band energies (4 atoms, 36 k-points, bands at 1 k-point): 8 s on 16 vCPUs (AMD EPYC).", "HSE06+SOC single point with band energies (4 atoms, 36 k-points, bands at 1 k-point): 28 s on 16 vCPUs (AMD EPYC).", "Together these used 13 vCPU-minutes."]}}